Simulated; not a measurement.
{"title": "Selective deposition: the packing of a layer of hexyne [3-hexyne] on amorphous WO₃ with 4.1 OH per nm² (a model of tungsten's native oxide)", "series": [{"series": "Selective deposition: a layer of hexyne [3-hexyne] on each surface", "what_changes": "the surface"}, {"series": "Selective deposition: a layer of each inhibitor on amorphous WO₃ with 4.1 OH per nm² (a model of tungsten's native oxide)", "what_changes": "the inhibitor"}], "layer": "a layer of C₆H₁₁ from hexyne, held by C–O bonds, in place of some of the face's H", "equation": "hexyne + H* → C₆H₁₁*", "notation": "A star marks what is bound to the surface.", "method": {"slab": "The slab is a free film of fixed area, which a learned potential quenched from the melt, gave three split water molecules on top, and annealed. r²SCAN+rVV10 then relaxed it, and found no lower form in three anneals of 2 ps from 700 K. Its lower part is held, and its back is bare. For this record DFT relaxed all but the 41 held atoms of the slab's 105 (W₂₄H₆O₇₅), in a periodic cell of 13.00 by 13.00 Å at 120° (1.46 nm²) that is 30 Å high.", "dft": "Plane-wave PAW DFT, with a cutoff of 540 eV (around which the plane waves fade out), the Γ point alone, Gaussian smearing of 0.01 eV and a dipole correction. Each gas is one molecule in a box, at the same cutoff. Structures were converged on r²SCAN+rVV10's own forces, nearly always to 0.04 eV/Å, and to 0.1 unless a doubt says otherwise, by our optimiser, in which a learned potential only chooses the next point. Each energy is then a single point with a search for lower electronic states, magnetic ones included. The values in HSE06-D3(BJ), optB88-vdW and rev-vdW-DF2 are such single points on r²SCAN+rVV10's structures, and not those methods' own minima or saddles.", "form": "Its form is the product of a first reaction on the clean face: addition of the face's O–H across its C≡C bond.", "search": "Molecules were added one at a time, from 405 starts in all, which the potential PET-MAD (PET-MAD-S 1.6, learned from r²SCAN without spin), with D3(BJ) added, relaxed and ranked. In that search each took the lowest site that was left, and the earlier ones kept theirs, though DFT may have preferred other sites at each coverage. The best were also annealed from 450 K with a second learned potential. At each listed coverage DFT took a few steps from the best few of each search, and relaxed the lowest. A lower packing may exist."}, "known_errors": ["This method's transition states missed our check against measurements: r²SCAN+rVV10 put 18 of 19, mostly of small molecules on silicon and metals, lower against the gas than experiments do, and was off by 0.38 eV on average (76% of their mean size, or 3.7 decades in a rate at 250 °C), and rev-vdW-DF2 by 0.30 eV (59%). A second check judged r²SCAN+rVV10's mean errors by pass marks that we fixed beforehand. Its measurements are mostly of small molecules, and its desorptions mostly of weakly bound ones, near 200 K. The 55 free-energy barriers to desorption from metals were 22% off, mostly too high, which passes, but is no better than guessing one value for all (rev-vdW-DF2 was 30% off, mostly too low, and misses). Without Au and Ag r²SCAN+rVV10's error is 32%, which would miss. The 31 on bare oxides and graphite were 18% off, which passes (rev-vdW-DF2 was 29% off, and misses). The 20 prefactors of desorption were 1.5 decades off, mostly too high, which only just passes, but is no better than guessing one value for all. The 16 free-energy barriers to a first reaction on metals were 26% off, mostly too low, which misses (rev-vdW-DF2 was 26% off, mostly too low, and misses). The 14 free-energy barriers to a layer's decomposition on metals were 51% off, mostly too high, which misses, and is no better than guessing one value for all (rev-vdW-DF2 was 50% off, and misses). The worst was four times too high, in a perfect layer that left its fragments no free site, and 3 more layers gave no value. The 10 chances that a precursor reacts at a collision were 4.2 decades off, too high in 8, which misses, and is no better than guessing one value for all (rev-vdW-DF2 was 4.0 decades off, too high in 8, and misses). About half of those references are our estimates from the dose that saturates a face, whereas the calculation is for its best site. The 12 chances that H₂ or CH₄ reacts at a collision with a metal were 1.6 decades off, too high in 12, which passes (rev-vdW-DF2 was 1.0 decades off, too high in 10, and passes). The 43 full layers' densities were 27% off, which misses. On metals the outcome was right for 42 of 43 molecules that react on heating, and 18 of 27 that leave whole, which misses. Another 5 of its slowest cases hadn't ended. No rate was checked for a precursor of Mo, Ru or Hf, on a native oxide, or for any precursor on a layer.", "Of 30 random early layers that were searched again, twice as hard and from another seed, 28 (nine on conductors) were compared in r²SCAN+rVV10, as the other two had since been given another form. The full layer's count changed in 10 (36%), by one molecule in seven and by two in three, so its density is rough. At the same coverage the mean energy of adding moved by 0.05 eV on average (4% of its mean size), either way. The first molecule's moved by over 0.1 eV in five, and by 0.69 eV (32%) at most.", "This is one patch of 1.5 nm² of one glass, whose sites differ from each other and from other patches'. All of its W is W(VI), where a real native oxide has lower oxides and the metal beneath it, which can take or give electrons.", "Every molecule takes one form, that of the first on the clean face, and counts only if it lies about as close to the face as that. Later reactions, such as further bonds to the face or cross-links, are left out, as are the barriers to adding each molecule. The cell holds a whole number of molecules, so the density comes in steps of 0.68 per nm². A real layer has disorder and gaps that so small a cell can't show.", "Energies are electronic ones, extrapolated to no smearing, with no zero-point, thermal or entropy terms and no spin–orbit coupling. They hold for this slab and coverage, and the slab's size wasn't varied for this case.", "These are calculated steps on ideal slabs, and no forecast of whether or where a film grows, even where the methods agree. A rule that we built on such steps called 22 of 50 published cases of selective deposition rightly (44%), where always saying “no selectivity” gets 25."], "doubts": ["Some of these results are doubtful; see the notes after them."], "coverages": {"about": "An energy of adding is the equation's, for each molecule that was added since the row before, and is negative where that is favourable. Heights are those of each molecule's top atom above the clean face's four highest heavy atoms. The hidden share and the widest opening (a circle's diameter) are of the molecules' van der Waals spheres, seen from straight above. The spacing is the mean distance to the nearest molecule's foot. Charges are Bader's, for each molecule's largest fragment. All but the energies are r²SCAN+rVV10's.", "in_order": [{"molecules": 0, "per_nm2": 0.0, "protons_on_the_face": {"O–H": 6}, "dipole_e_Å": 0.36, "levels_from_the_vacuum_eV": {"highest_filled": -8.19, "lowest_empty": -5.36}}, {"molecules": 1, "per_nm2": 0.7, "energy_of_adding_eV": {"r²SCAN+rVV10": -1.87, "rev-vdW-DF2": -1.75, "optB88-vdW": -1.94, "HSE06-D3(BJ)": -1.93}, "bonds_to_the_face": {"C–O": {"for_each_molecule": 1.0, "mean_Å": 1.39}}, "heights_Å": [3.1], "spacing_Å": 13.0, "hidden_share": 0.25, "widest_opening_Å": 8.5, "charge_e": 0.73, "protons_on_the_face": {"O–H": 5}, "dipole_e_Å": 0.57, "levels_from_the_vacuum_eV": {"highest_filled": -6.11, "lowest_empty": -5.1}}, {"molecules": 2, "per_nm2": 1.4, "bonds_to_the_face": {"C–O": {"for_each_molecule": 1.0, "mean_Å": 1.38}}, "heights_Å": [3.2, 3.3], "spacing_Å": 5.6, "hidden_share": 0.47, "widest_opening_Å": 5.9, "charge_e": 0.72, "protons_on_the_face": {"O–H": 4}, "dipole_e_Å": 0.79, "levels_from_the_vacuum_eV": {"highest_filled": -5.9, "lowest_empty": -4.84}}, {"molecules": 3, "per_nm2": 2.0, "bonds_to_the_face": {"C–O": {"for_each_molecule": 1.0, "mean_Å": 1.37}}, "heights_Å": [3.2, 4.1, 4.4], "spacing_Å": 5.7, "hidden_share": 0.67, "widest_opening_Å": 4.2, "charge_e": 0.74, "protons_on_the_face": {"O–H": 3}, "dipole_e_Å": 1.08, "levels_from_the_vacuum_eV": {"highest_filled": -5.67, "lowest_empty": -4.49}}, {"molecules": 4, "is": "the full layer", "bonds_to_the_face": {"C–O": {"for_each_molecule": 1.0, "mean_Å": 1.37}}, "heights_Å": [3.4, 3.5, 4.3, 4.9], "spacing_Å": 4.4, "hidden_share": 0.85, "widest_opening_Å": 2.6, "charge_e": 0.73, "protons_on_the_face": {"O–H": 2}, "dipole_e_Å": 1.34, "levels_from_the_vacuum_eV": {"highest_filled": -5.41, "lowest_empty": -4.17}}, {"molecules": 5, "per_nm2": 3.4, "is": "one more than the full layer", "bonds_to_the_face": {"C–O": {"for_each_molecule": 1.0, "mean_Å": 1.37}}, "heights_Å": [3.3, 4.1, 4.2, 5.1, 5.3], "spacing_Å": 3.7, "hidden_share": 0.94, "widest_opening_Å": 1.4, "charge_e": 0.71, "protons_on_the_face": {"O–H": 1}, "dipole_e_Å": 1.3, "levels_from_the_vacuum_eV": {"highest_filled": -5.1, "lowest_empty": -4.21}}]}, "full_layer": {"criterion": "By our own criterion the layer is full once further molecules would each gain over 0.5 eV less than the first, on average. That is the least limit that we use.", "molecules": 4, "count_by_each_method_among_the_listed_coverages": {"r²SCAN+rVV10": 4, "rev-vdW-DF2": 4, "optB88-vdW": 4, "HSE06-D3(BJ)": 3}}, "values": [{"quantity": "the energy of adding the first molecule", "eV": {"r²SCAN+rVV10": -1.87, "rev-vdW-DF2": -1.75, "optB88-vdW": -1.94, "HSE06-D3(BJ)": -1.93}, "agreement": "The slab's 4 methods with dispersion agree on the sign, and span 0.19 eV, or 10% of r²SCAN+rVV10's value."}, {"quantity": "the mean energy of adding a molecule, up to the full layer", "eV": {"r²SCAN+rVV10": -1.7, "rev-vdW-DF2": -1.59, "optB88-vdW": -1.79, "HSE06-D3(BJ)": -1.72}, "agreement": "The slab's 4 methods with dispersion agree on the sign, and span 0.20 eV, or 12% of r²SCAN+rVV10's value."}], "notes": ["HSE06-D3(BJ)'s values are less sure, since the program warned of the clean slab, the cell with 1 molecule, the cell with 2 molecules, the cell with 3 molecules, the cell with 4 molecules, the cell with 5 molecules and the layer with a hole (dispersion reference change)."], "structure": {"about": "The full layer as r²SCAN+rVV10 relaxed it, in Å, without the hydrogens on carbon. The vacuum lies along +z.", "cell_in_the_plane": [[13.0, 0.0], [-6.5, 11.26]], "molecules": ["C 4.40 1.15 17.61; C 5.68 0.31 17.66; C 6.88 1.16 17.46; C 7.82 1.54 18.35; C 7.87 1.19 19.79; C 7.64 2.41 20.68", "C 11.30 3.21 19.41; C 11.97 4.01 18.29; C 11.00 4.69 17.39; C 10.70 5.99 17.36; C 11.32 7.03 18.25; C 10.81 7.01 19.69", "C 7.07 5.87 19.32; C 7.42 6.93 18.28; C 6.26 7.43 17.49; C 5.50 8.50 17.78; C 5.70 9.40 18.95; C 4.38 9.80 19.59", "C 2.77 4.22 18.90; C 3.54 5.52 18.64; C 2.75 6.49 17.82; C 1.81 7.31 18.30; C 1.45 7.42 19.75; C 0.91 8.80 20.09"], "atoms_of_the_face_that_they_are_bonded_to": "O 5.96 6.73 16.36; O 3.03 6.50 16.46; O 10.33 3.83 16.54; O 6.94 1.69 16.22"}, "notes_on_the_results": {"doubts": ["D3's coefficients for W switch near these structures, by a step of about 0.13 eV for each such atom, so HSE06-D3(BJ)'s values are less sure."]}, "run_times": ["search for a layer's packing with the learned potential PET-MAD and D3(BJ), 5 runs (122 to 190 atoms): 343 to 720 s each on 32 vCPUs (AMD EPYC).", "r²SCAN+rVV10 relaxation, with the learned potential PET-MAD choosing the steps, 6 runs (105 to 185 atoms): 28 to 478 s each on 16 vCPUs (AMD EPYC, Intel Xeon).", "r²SCAN+rVV10 single point, with a search for lower electronic states, 8 runs (105 to 185 atoms): 99 to 624 s each on 16 vCPUs (AMD EPYC, Intel Xeon).", "anneals by molecular dynamics, and relaxations with a learned potential, and not DFT, 5 runs (121 to 185 atoms): 126 to 195 s each on one shared H100.", "r²SCAN+rVV10 start of a relaxation, with the learned potential PET-MAD choosing the steps, 25 runs (121 to 185 atoms): 78 to 481 s each on 16 vCPUs (AMD EPYC, Intel Xeon).", "r²SCAN+rVV10 relaxation of a molecule in the DFT code, with the learned potential PET-MAD choosing the steps (16 atoms): 64 s on 8 vCPUs (AMD EPYC).", "r²SCAN+rVV10 single point of a molecule in the DFT code, with a search for lower electronic states (16 atoms): 82 s on 8 vCPUs (AMD EPYC).", "search for a layer's weakest molecule with the learned potential PET-MAD and D3(BJ) (173 atoms): 146 s on 16 vCPUs (AMD EPYC).", "rev-vdW-DF2 single point, with a search for lower electronic states, 7 runs (105 to 185 atoms): 58 to 355 s each on 16 vCPUs (AMD EPYC, Intel Xeon).", "optB88-vdW single point, with a search for lower electronic states, 7 runs (105 to 185 atoms): 64 to 177 s each on 16 vCPUs (AMD EPYC, Intel Xeon).", "HSE06-D3(BJ) single point, with a search for lower electronic states (105 atoms): 17 s on one H200.", "HSE06-D3(BJ) single point, with a search for lower electronic states, 6 runs (121 to 185 atoms): 559 to 1,525 s each on 16 vCPUs (AMD EPYC, Intel Xeon).", "rev-vdW-DF2 single point of a molecule in the DFT code, with a search for lower electronic states (16 atoms): 60 s on 8 vCPUs (AMD EPYC).", "optB88-vdW single point of a molecule in the DFT code, with a search for lower electronic states (16 atoms): 50 s on 8 vCPUs (AMD EPYC).", "HSE06-D3(BJ) single point of a molecule in the DFT code, with a search for lower electronic states (16 atoms): 47 s on 8 vCPUs (AMD EPYC)."]}